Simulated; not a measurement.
{"formula": "Cs3NpBr6", "space_group": "P2_1/c", "property": "effective masses", "method": {"name": "r²SCAN+rVV10 without spin–orbit coupling or phonons, as the bare bands' conductivity masses, averaged over each edge's carriers at 300 K", "program": "The DFT code and BoltzTraP2 26.3.1"}, "notes": ["A carrier's mass is the harmonic mean over directions.", "The distance to the next band is the least at one k-point, among the states within 0.1 eV of the edge.", "A density-of-states mass is that of one band with both spins which would hold as many carriers.", "The moments are held in their order, which a real crystal may have lost at 300 K. Another order, even of nearly the same energy, can halve or double a heavy mass.", "Values are capped at 50 mₑ. A heavier mass is only rough, and the interpolation's noise can make it far too light.", "In reality an actinide's 5f bands are much changed by spin–orbit coupling and by correlation, which are left out, so the figures for any edge that is made of them are only a rough guide.", "Coordinates of k are in the reciprocal axes of the conventional cell.", "The remaining notes are on the crystal's structure and ground state.", "A partly filled 5f shell has several states in r²SCAN, and a calculation can end in one that is up to 0.1 eV per atom above the lowest, with another gap and another ranking of the magnetic orders.", "The ground state's moments on neptunium are the spins alone, without the orbital moments that spin–orbit coupling brings. The real moments on neptunium, and their order, may be quite different, or they may vanish.", "r²SCAN puts the filled 5f levels of neptunium too high and the empty ones too low, so the real gap may be much wider than r²SCAN's, as it was by 1.5 to 2 eV in our tests of three dioxides.", "With spin–orbit coupling a gap in r²SCAN+rVV10 is usually too narrow, so it needn't be nearer the real one than the gap without.", "r²SCAN+rVV10 can choose the wrong magnetic order, or give one to a crystal that really has none."], "caution": "Some of these results are doubtful; see the notes after them.", "values": {"electron_mass_mₑ": "over 50", "electron_masses_by_direction_mₑ": {"along b": "over 50", "at 21° from the normal to the ab plane": "over 50", "at 14° from [10−1]": "over 50"}, "electron_density_of_states_mass_mₑ": 15, "effective_density_of_conduction_states_at_300_K_per_cm3": 1.5e+21, "conduction_bottom_at": "zone-boundary point k = (0.5, 0, −1)", "distance_to_the_next_conduction_band_of_its_spin_eV": 0.0, "distance_to_the_conduction_bottom_of_the_other_spin_eV": 0.78, "hole_mass_mₑ": "over 50", "hole_masses_by_direction_mₑ": {"along b": "over 50", "at 2° from a": "over 50", "at 2° from the normal to the ab plane": "over 50"}, "hole_density_of_states_mass_mₑ": 13, "effective_density_of_valence_states_at_300_K_per_cm3": 1.2e+21, "valence_top_at": "Γ", "distance_to_the_next_valence_band_of_its_spin_eV": 0.0, "distance_to_the_valence_top_of_the_other_spin_eV": 2.22}, "structure": {"cell": {"a": 8.035, "b": 9.145, "c": 14.655, "beta": 126.44}, "sites": [["Cs", "2a", 0, 0, 0], ["Cs", "4e", 0.2903, 0.0866, 0.7491], ["Np", "2d", 0.5, 0, 0.5], ["Br", "4e", 0.1418, 0.0573, 0.2717], ["Br", "4e", 0.2507, 0.6627, 0.0481], ["Br", "4e", 0.4202, 0.226, 0.0684]], "relaxed_in": "r²SCAN+rVV10", "starting_structure": "a calculated one from the Alexandria database"}, "ground_state": {"method": "r²SCAN+rVV10", "program": "dft", "energy_above_hull_meV_per_atom": 37, "magnetic_order": "ferromagnetic", "kind_of_order_is_decided_in_this_method": false}, "notes_on_the_results": {"notes": ["Electrons, whose edge lies at the zone-boundary point k = (0.5, 0, −1): 420 mₑ along b, 440 at 21° from the normal to the ab plane and 800 at 14° from [10−1], with a harmonic mean of 500. Their density-of-states mass, that of one band with both spins which would hold as many carriers as all their valleys do, is 15.5 mₑ. At the edge's own wavevector, the next band of its spin lies 0.02 eV higher. Among the states within 0.1 eV of the edge, that vertical distance falls to zero. The other spin's edge lies about 0.78 eV higher.", "Holes, whose edge lies at Γ: 63 mₑ along b, 190 at 2° from a and 510 at 2° from the normal to the ab plane, with a harmonic mean of 130. Their density-of-states mass, that of one band with both spins which would hold as many carriers as all their valleys do, is 12.9 mₑ. Two bands of one spin meet at the edge, to within 5 meV. The other spin's edge lies about 2.22 eV lower.", "The gap of these bands, 1.92 eV, is well under HSE06's, 3.80, so their edges may be other states than the real ones, or have other shapes.", "The interpolation failed our checks on a uniform k-mesh of 60 points, so these masses are from one of 180, with any finer points near the band edges.", "The remaining notes are on the crystal's structure and ground state.", "Another structure of this formula, one built by analogy with a form of Cs₃LaBr₆, in space group P2_1/c too but with its atoms arranged differently, lies 32 meV per atom below the crystal.", "The magnetic order is undecided, since the lowest states are too close to rank with confidence. The spins lie 8.0 Å or more apart and hardly couple, so they would be paramagnetic at all but the lowest temperatures."], "on_the_method": {"known_error": "We have no test on magnets or on bands as narrow as its electrons' and holes', whose masses depend strongly on the functional, and whose real carriers often hop as small polarons."}}, "run_times": {"this_property": ["r²SCAN+rVV10 single point with band energies, 8 runs (20 atoms, 54 k-points, spin-polarised): from 2.7 min (bands at 22 k-points) to 7.6 min (bands at 320 k-points) on 16 vCPUs (Intel Xeon), summing to 42 min.", "BoltzTraP2, band interpolation and Boltzmann transport, 2 runs (20 atoms, 14 bands): 3 s (22 irreducible k-points) and 3 s (70 irreducible k-points) on 4 vCPUs.", "Together these used 11 vCPU-hours."]}}